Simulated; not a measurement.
{"formula": "Ag2HgSnSe4", "space_group": "Pmn2_1", "property": "Raman spectrum", "method": {"name": "harmonic modes at Γ, from force constants by displacements in r²SCAN+rVV10", "program": "The DFT code, with our own scripts for the modes and their symmetries", "known_error": "In our tests on 8 metals, half of 23 measured Raman lines were met within 2.1%, but three were 13 to 15% off."}, "notes": ["Only a few kinds of bond are examined in naming a mode's motion, so it may also stretch others.", "The lines' areas aren't calculated.", "The k-points can move a metal's low modes far: in our tests a denser mesh raised one by half in one metal, and made a large imaginary one real in another.", "The values leave out spin–orbit coupling.", "The remaining notes are on the crystal's structure and ground state.", "r²SCAN+rVV10 puts Cu's and Ag's filled d levels too high, so such a compound's gap is typically 0.6 to 1.1 eV too narrow, and can close."], "caution": "Some of these results are doubtful; see the notes after them.", "structure": {"cell": {"a": 8.386, "b": 7.45, "c": 7.073}, "sites": [["Ag", "4b", 0.2438, 0.1794, 0], ["Hg", "2a", 0, 0.3518, 0.4695], ["Sn", "2a", 0, 0.6678, 0.9791], ["Se", "2a", 0, 0.3489, 0.8529], ["Se", "2a", 0, 0.6828, 0.3408], ["Se", "4b", 0.2554, 0.1562, 0.3665]], "relaxed_in": "r²SCAN+rVV10", "starting_structure": "a measured one from the Crystallography Open Database"}, "values": {"lines_allowed_by_symmetry": 45, "strongest_line_cm-1": null, "strongest_line_percent_of_area": null, "strongest_line_efficiency_1e-9_per_cm_per_sr": null, "total_efficiency_1e-9_per_cm_per_sr": null, "lines": [{"frequency_cm-1": 8, "symmetry": "B1", "kinetic_energy_and_motion": "Hg 40%, Ag 36%, Se 22%"}, {"frequency_cm-1": 16, "symmetry": "A2", "kinetic_energy_and_motion": "Ag 45%, Hg 27%, Se 26%"}, {"frequency_cm-1": 18, "symmetry": "A2", "kinetic_energy_and_motion": "Hg 39%, Ag 27%, Se 27%"}, {"frequency_cm-1": 21, "symmetry": "A1", "kinetic_energy_and_motion": "Hg 40%, Ag 38%, Se 21%"}, {"frequency_cm-1": 26, "symmetry": "B2", "kinetic_energy_and_motion": "Hg 59%, Ag 21%, Se 17%"}, {"frequency_cm-1": 29, "symmetry": "B1", "kinetic_energy_and_motion": "Ag 74%, Se 26%"}, {"frequency_cm-1": 30, "symmetry": "A1", "kinetic_energy_and_motion": "Hg 56%, Ag 22%, Se 21%"}, {"frequency_cm-1": 35, "symmetry": "A2", "kinetic_energy_and_motion": "Ag 76%, Se 24%"}, {"frequency_cm-1": 41, "symmetry": "B2", "kinetic_energy_and_motion": "Hg 52%, Se 22%, Sn 19%"}, {"frequency_cm-1": 44, "symmetry": "A2", "kinetic_energy_and_motion": "Ag 55%, Se 28%, Sn 18%"}, {"frequency_cm-1": 44, "symmetry": "A1", "kinetic_energy_and_motion": "Sn 32%, Hg 27%, Se 24%"}, {"frequency_cm-1": 50, "symmetry": "B2", "kinetic_energy_and_motion": "Ag 46%, Se 28%, Sn 22%"}, {"frequency_cm-1": 53, "symmetry": "B1", "kinetic_energy_and_motion": "Ag 50%, Se 23%, Sn 22%"}, {"frequency_cm-1": 53, "symmetry": "A1", "kinetic_energy_and_motion": "Ag 50%, Sn 24%, Se 23%"}, {"frequency_cm-1": 84, "symmetry": "B2", "kinetic_energy_and_motion": "Ag 78%"}, {"frequency_cm-1": 86, "symmetry": "A2", "kinetic_energy_and_motion": "Se 31%, Sn 27%, Hg 23%"}, {"frequency_cm-1": 88, "symmetry": "B2", "kinetic_energy_and_motion": "Ag 45%, Se 25%, Sn 15%"}, {"frequency_cm-1": 94, "symmetry": "B1", "kinetic_energy_and_motion": "Ag 47%, Hg 24%, Se 17%"}, {"frequency_cm-1": 100, "symmetry": "A1", "kinetic_energy_and_motion": "Ag 49%, Se 19%, Hg 17%"}, {"frequency_cm-1": 107, "symmetry": "B2", "kinetic_energy_and_motion": "Ag 37%, Sn 29%, Se 26%"}, {"frequency_cm-1": 110, "symmetry": "A1", "kinetic_energy_and_motion": "Ag 58%, Sn 21%, Se 16%; stretches Ag–Se"}, {"frequency_cm-1": 136, "symmetry": "A2", "kinetic_energy_and_motion": "Se 87%"}, {"frequency_cm-1": 143, "symmetry": "B1", "kinetic_energy_and_motion": "Se 75%, Ag 17%; stretches Ag–Se"}, {"frequency_cm-1": 144, "symmetry": "A2", "kinetic_energy_and_motion": "Se 68%, Ag 31%; stretches Ag–Se"}, {"frequency_cm-1": 146, "symmetry": "B1", "kinetic_energy_and_motion": "Se 95%; stretches Ag–Se"}, {"frequency_cm-1": 147, "symmetry": "A1", "kinetic_energy_and_motion": "Se 76%, Ag 16%; stretches Ag–Se"}, {"frequency_cm-1": 151, "symmetry": "B1", "kinetic_energy_and_motion": "Se 76%, Ag 19%; stretches Ag–Se"}, {"frequency_cm-1": 154, "symmetry": "B2", "kinetic_energy_and_motion": "Se 84%; stretches Ag–Se"}, {"frequency_cm-1": 156, "symmetry": "A1", "kinetic_energy_and_motion": "Se 74%"}, {"frequency_cm-1": 158, "symmetry": "A1", "kinetic_energy_and_motion": "Se 91%"}, {"frequency_cm-1": 158, "symmetry": "B2", "kinetic_energy_and_motion": "Se 81%; stretches Ag–Se"}, {"frequency_cm-1": 160, "symmetry": "A2", "kinetic_energy_and_motion": "Se 79%, Ag 19%; stretches Ag–Se"}, {"frequency_cm-1": 162, "symmetry": "B2", "kinetic_energy_and_motion": "Se 81%, Ag 16%; stretches Ag–Se"}, {"frequency_cm-1": 164, "symmetry": "B2", "kinetic_energy_and_motion": "Se 82%"}, {"frequency_cm-1": 172, "symmetry": "A1", "kinetic_energy_and_motion": "Se 82%; stretches Ag–Se"}, {"frequency_cm-1": 173, "symmetry": "A2", "kinetic_energy_and_motion": "Se 73%, Ag 25%; stretches Ag–Se"}, {"frequency_cm-1": 176, "symmetry": "B1", "kinetic_energy_and_motion": "Se 71%, Ag 28%; stretches Ag–Se"}, {"frequency_cm-1": 189, "symmetry": "A1", "kinetic_energy_and_motion": "Se 100%; stretches Sn–Se"}, {"frequency_cm-1": 192, "symmetry": "B2", "kinetic_energy_and_motion": "Se 97%; stretches Sn–Se"}, {"frequency_cm-1": 217, "symmetry": "B1", "kinetic_energy_and_motion": "Se 57%, Sn 42%; stretches Sn–Se"}, {"frequency_cm-1": 219, "symmetry": "A2", "kinetic_energy_and_motion": "Se 57%, Sn 43%; stretches Sn–Se"}, {"frequency_cm-1": 224, "symmetry": "A1", "kinetic_energy_and_motion": "Se 62%, Sn 38%; stretches Sn–Se"}, {"frequency_cm-1": 226, "symmetry": "B2", "kinetic_energy_and_motion": "Se 57%, Sn 42%; stretches Sn–Se"}, {"frequency_cm-1": 232, "symmetry": "A1", "kinetic_energy_and_motion": "Se 55%, Sn 45%; stretches Sn–Se"}, {"frequency_cm-1": 237, "symmetry": "B2", "kinetic_energy_and_motion": "Se 55%, Sn 45%; stretches Sn–Se"}], "optical_modes_by_where_symmetry_allows_them": {"Raman": "10A2", "Raman and infrared": "13A1 + 9B1 + 13B2"}}, "ground_state": {"method": "r²SCAN+rVV10", "program": "dft", "energy_above_hull_meV_per_atom": 14, "magnetic_order": "none"}, "notes_on_the_results": {"notes": ["In r²SCAN+rVV10 the crystal has no gap, so any laser would be in resonance.", "The lowest frequency is too near zero to tell whether the crystal would distort, since for such a vibration a real one under 20 cm⁻¹ can't be told from an imaginary one.", "In its harmonic spectrum, by frozen waves, a mode at Γ or on the zone's boundary is too soft, beside the calculation's noise, to be sure of its frequency or that it's real."]}, "run_times": {"this_property": ["r²SCAN+rVV10 finite-difference Γ-point phonons with their ground state (16 atoms, 200 k-points): 35 min on 16 vCPUs (AMD EPYC)."]}}